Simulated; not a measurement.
{"formula": "ScRhIr2B", "space_group": "P4/mmm", "property": "Bader charges", "method": {"name": "r²SCAN, with Bader's analysis of the density", "program": "our DFT code", "known_error": "In our tests on over 100 crystals, our DFT code's and VASP's mean charges of an element differed by 0.01 e in the median, and by about 0.3 e at most, in perchlorates, where our DFT code's match a calculation with all the electrons."}, "notes": ["A Bader charge is not an oxidation state: in a salt it's usually smaller, and in an alloy it also counts how the atoms share the space.", "Our own script averages the atoms' charges, and gives any maximum of the density on a bond between two like atoms of a non-metal or metalloid to those atoms.", "Electrons between the atoms, as in an electride, count as an atom's unless the density has a maximum there.", "The values leave out spin–orbit coupling."], "structure": {"cell": {"a": 4.107, "c": 4.112}, "sites": [["Sc", "1a", 0, 0, 0], ["Rh", "1c", 0.5, 0.5, 0], ["Ir", "2e", 0, 0.5, 0.5], ["B", "1d", 0.5, 0.5, 0.5]], "relaxed_in": "r²SCAN", "starting_structure": "a calculated one from the Alexandria database"}, "values": {"mean_charges_e": {"Sc": 1.73, "Rh": -0.36, "Ir": -0.71, "B": 0.05}, "mean_basin_volumes_Å3": {"Sc": 9.8, "Rh": 16.3, "Ir": 18.8, "B": 5.5}}, "ground_state": {"method": "r²SCAN", "program": "our DFT code", "energy_above_hull_meV_per_atom": 51, "magnetic_order": "none"}, "run_times": {"this_property": ["Our DFT code, r²SCAN single point with Bader charges (5 atoms, 1,296 k-points): 21 s on 4 vCPUs (AMD EPYC)."]}}